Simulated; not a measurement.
{"formula": "Mg2GeI6", "space_group": "P-31m", "property": "orbital make-up of the electronic states", "method": {"name": "r²SCAN+rVV10, with Löwdin's projections of the states", "program": "our DFT code", "known_error": "In our tests on 61 crystals, our DFT code and VASP agreed within 0.05 eV on a centre and 1 point on a share nine times in ten, but another choice of orbitals often changes a share by 10 to 60% of itself, and typically moves a centre by 0.1 eV, or by 0.3 for an early metal's d and 0.7 for a metal's p."}, "notes": ["Our DFT code projects the states on free atoms' orbitals, made orthogonal by Löwdin's method, and our own script averages over energy, so counts and shares are approximate.", "A shell's centre is the mean energy of the middle 80% of its filled states, over all its element's atoms, and its marks are the means around their 10% and 90% points. Its count includes its share of the bonds, so a formally empty shell has one too.", "Energies are from the valence-band top, and states are counted down to −17 eV. A shell may have gaps between its marks, so its centre is a mean and needn't be a level. Weight in a distant band can pull a mark far out, and the centre too.", "The shares of the highest filled and the lowest empty state are means over any states that are degenerate with them. Those within 0.3 eV can differ, since a flatter band nearby can outweigh that state.", "The rest of the states lies in shells that aren't named, such as most elements' outer s, or in no orbital, as between the atoms. Most metals' empty p shells aren't projected on, so their neighbours' counts and shares take in part of that weight.", "These states are calculated without spin–orbit coupling, which would split I 5p.", "The remaining notes are on the crystal's structure and ground state.", "The gap of a halide in r²SCAN+rVV10 is typically 25 to 35% too narrow, by our tests."], "structure": {"cell": {"a": 7.251, "c": 6.878}, "sites": [["Mg", "2c", "1/3", "2/3", 0], ["Ge", "1a", 0, 0, 0], ["I", "6k", 0.3407, 0, 0.2454]], "relaxed_in": "r²SCAN+rVV10", "starting_structure": "a calculated one from the Alexandria database"}, "values": {"filled_shells": {"Ge 4s": {"electrons_per_atom": 2.0, "centre_eV": -6.41, "lower_mark_eV": -9.4, "upper_mark_eV": -0.3}, "Ge 4p": {"electrons_per_atom": 1.9, "centre_eV": null, "lower_mark_eV": null, "upper_mark_eV": -1.9}, "I 5p": {"electrons_per_atom": 5.5, "centre_eV": -2.1, "lower_mark_eV": -3.8, "upper_mark_eV": -0.9}}, "shares_within_0.3_eV_of_the_valence_band_top_percent": {"I 5p": 79, "Ge 4s": 19, "the rest": 2}, "shares_within_0.3_eV_of_the_conduction_band_bottom_percent": {"Ge 4p": 58, "I 5p": 24, "the rest": 18}, "shares_of_the_highest_filled_state_percent": {"I 5p": 77, "Ge 4s": 21, "the rest": 1}, "shares_of_the_lowest_empty_state_percent": {"Ge 4p": 56, "I 5p": 22, "the rest": 23}}, "ground_state": {"method": "r²SCAN+rVV10", "program": "our DFT code", "energy_above_hull_meV_per_atom": 2, "magnetic_order": "none"}, "notes_on_the_results": {"notes": ["Part of Ge 4p lies far down, among the s bands, which pull its lower mark down to −11.6 eV, and can pull its centre too, which comes out at −3.86 eV, so neither is given as a value."]}, "run_times": {"this_property": ["Our DFT code, r²SCAN+rVV10 single point with density of states (9 atoms, 4×4×4 k-mesh, 648-point k-mesh for the density of states): 18 s on 16 vCPUs (Intel Xeon)."]}}